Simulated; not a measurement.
{"formula": "Ag4CdGe2S7", "space_group": "Cc", "property": "Bader charges", "method": {"name": "r²SCAN, with Bader's analysis of the density", "program": "our DFT code", "known_error": "In our tests on over 100 crystals, our DFT code's and VASP's mean charges of an element differed by 0.01 e in the median, and by about 0.3 e at most, in perchlorates, where our DFT code's match a calculation with all the electrons."}, "notes": ["Sites are numbered by element in the order of the structure's list, and are given only where an element's atoms differ by 0.05 e or more.", "A Bader charge is not an oxidation state: in a salt it's usually smaller, and in an alloy it also counts how the atoms share the space.", "Our own script averages the atoms' charges, and gives any maximum of the density on a bond between two like atoms of a non-metal or metalloid to those atoms.", "The remaining notes are on the crystal's structure and ground state.", "r²SCAN puts Cu's and Ag's filled d levels too high, so such a compound's gap is typically 0.6 to 1.1 eV too narrow, and can close."], "structure": {"cell": {"a": 17.572, "b": 6.835, "c": 10.584, "beta": 93.32}, "sites": [["Ag", "4a", 0, 0.118, 0], ["Ag", "4a", 0.0673, 0.2994, 0.3559], ["Ag", "4a", 0.2172, 0.3154, 0.075], ["Ag", "4a", 0.2752, 0.1696, 0.4548], ["Cd", "4a", 0.4269, 0.1694, 0.1663], ["Ge", "4a", 0.1375, 0.1798, 0.7113], ["Ge", "4a", 0.3484, 0.3284, 0.7854], ["S", "4a", 0.0455, 0.3249, 0.8144], ["S", "4a", 0.1092, 0.1254, 0.1665], ["S", "4a", 0.1634, 0.3412, 0.5412], ["S", "4a", 0.2438, 0.1728, 0.8575], ["S", "4a", 0.3178, 0.3588, 0.2559], ["S", "4a", 0.3892, 0.1855, 0.6134], ["S", "4a", 0.4391, 0.2927, 0.9386]], "relaxed_in": "r²SCAN", "starting_structure": "a calculated one from the Materials Project"}, "values": {"mean_charges_e": {"Ag": 0.45, "Cd": 0.96, "Ge": 1.42, "S": -0.8}, "charges_of_unlike_sites_e": {"S1": -0.81, "S2": -0.77, "S3": -0.78, "S4": -0.77, "S5": -0.81, "S6": -0.81, "S7": -0.84}, "mean_basin_volumes_Å3": {"Ag": 21.9, "Cd": 20.4, "Ge": 13.2, "S": 26.1}}, "ground_state": {"method": "r²SCAN", "program": "our DFT code", "energy_above_hull_meV_per_atom": 2, "magnetic_order": "none"}, "run_times": {"this_property": ["Our DFT code, r²SCAN single point with Bader charges (28 atoms, 72 k-points): 27 s on 16 vCPUs (AMD EPYC)."]}}